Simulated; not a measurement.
{"formula": "CaLaCu2", "space_group": "Fm-3m", "property": "relaxed structure and formation energy", "method": {"name": "r²SCAN", "program": "dft", "known_error": "On alloys and other crystals with few anions or none in our tests, it missed measured formation enthalpies by 0.05 eV per atom and volumes by 1.5% on average. Its competing phases and elements may have used any of our builds. Put on one zero, their energies agreed within 0.13 meV per atom in nine of ten, but about one magnetic run in fifty ended in another state."}, "notes": ["A learned potential took the relaxation's first steps, and DFT finished it. No distortion of lower symmetry was looked for, except any that an order of spins or orbitals brings, so the crystal may be unstable against one.", "The hull is built from a list of measured and predicted phases of these elements, in the same method. Most of those were relaxed by a learned potential and then loosely by DFT, which in a few left the potential's cell as it was.", "In our tests the cohesive energies of 22 transition metals missed by 0.4 eV per atom on average, and a compound carries its elements' errors in proportion.", "The states at the Fermi level are averaged over about 0.1 eV.", "The formation energy is relative to fcc Ca, double hcp La and fcc Cu."], "caution": "Some of these results are doubtful; see the notes after them.", "structure": {"cell": {"a": 7.168}, "sites": [["Ca", "4a", 0, 0, 0], ["La", "4b", 0.5, 0.5, 0.5], ["Cu", "8c", 0.25, 0.25, 0.25]], "relaxed_in": "r²SCAN", "before_relaxation": {"source": "a calculated one from the Alexandria database", "space_group": "Fm-3m", "cell": {"a": 7.204}, "sites": [["Ca", "4a", 0, 0, 0], ["La", "4b", 0.5, 0.5, 0.5], ["Cu", "8c", 0.25, 0.25, 0.25]]}}, "values": {"formation_energy_eV_per_atom": -0.096, "energy_above_hull_meV_per_atom": 50, "cohesive_energy_eV_per_atom": 3.55, "band_gap_eV": 0.0, "states_at_fermi_level_per_eV_per_atom": 0.71, "unenhanced_sommerfeld_coefficient_mJ_per_K2_per_mol_of_atoms": 1.67, "density_g_per_cm3": 5.52, "volume_Å3_per_atom": 23.02, "magnetic_order": "none", "dimensions_of_bonding": 3, "is_polar": false, "nearest_neighbours_Å": {"Ca–Cu": 3.1, "La–Cu": 3.1}, "neighbours": {"Ca": "8 Cu at 3.10 Å and 6 La at 3.58 Å", "La": "8 Cu at 3.10 Å and 6 Ca at 3.58 Å", "Cu": "4 Ca at 3.10 Å and 4 La at 3.10 Å"}, "shortest_distances_of_other_pairs_Å": {"Cu–Cu": 3.58}, "lowest_mixture_of_other_formulas": [{"formula": "LaCu2", "space_group": "P6/mmm", "share_of_atoms": 0.75, "formation_energy_eV_per_atom": -0.195, "structure_is_from": "the Materials Project"}, {"formula": "Ca", "share_of_atoms": 0.25}], "energy_above_that_mixture_meV_per_atom": 50}, "notes_on_the_results": {"notes": ["Another structure of this formula, one built by analogy with a form of LaEuCu₂, in space group P2_1/m, lies 46 meV per atom below the crystal. That structure has a formation energy of −0.142 eV per atom and 24.4 Å³ per atom, and is listed with 8 atoms in its primitive cell. On its own mesh of k-points, that structure's gap is zero in r²SCAN.", "The relaxed crystal is itself among the listed phases, one built by analogy with a form of CaLaAu₂.", "No lower state came from starting with parallel or opposed spins."]}, "run_times": {"relaxation_and_ground_state": ["The learned potential PET-MAD, first guess at the structure, which DFT may not use (4 atoms): 9 s on 4 vCPUs (AMD EPYC).", "r²SCAN single point, 9 runs: from 5 s (4 atoms, 7×7×7 k-mesh, light settings) to 26 s (8 atoms, 256 k-points, spin-polarised, light settings) on 4 vCPUs (Intel Xeon), summing to 97 s.", "r²SCAN relaxation, 2 runs (4 atoms, 4 steps): 14 s (432 k-points) and 18 s (13×13×13 k-mesh) on 4 vCPUs (Intel Xeon).", "r²SCAN single point with band energies (4 atoms, 8×8×8 k-mesh, bands at 96 k-points): 15 s on 4 vCPUs (Intel Xeon).", "Together these used 10 vCPU-minutes."]}}